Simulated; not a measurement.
{"formula": "Na2Ti3O7", "space_group": "P2_1/m", "property": "a calculation that gave no result", "of": "the cohesive energy", "method": {"name": "diffusion Monte Carlo on cohesion, starting from the crystal as relaxed in r²SCAN", "program": "Quantum ESPRESSO 7.5; QMCPACK 4.4.0", "in_general": "Fixed-node diffusion Monte Carlo on LDA's orbitals with ccECP pseudopotentials, extrapolated from two supercells and two time steps, without vibrations or spin–orbit coupling. In our tests this set-up missed twelve simple crystals' measurements without zero-point energy (Goldzak et al., 2022) by 0.05 eV per atom on average and 0.12 at most. r²SCAN's average was 0.06. This set-up missed some compounds of Ti or later groups' metals by up to 0.8. Quantum ESPRESSO gives the crystal's orbitals and size corrections, and QMCPACK its energy. The free atoms are QMCPACK's on PySCF's orbitals, or PySCF's alone for H, Li, Be, Na and Mg. Our own scripts extrapolate the energies."}, "notes": ["Its times may leave out other runs that it had begun."], "structure": {"cell": {"a": 8.551, "b": 3.784, "c": 9.137, "beta": 101.72}, "sites": [["Na", "2e", -0.0015, 0.25, 0.1585], ["Na", "2e", 0.1811, 0.25, 0.5854], ["Ti", "2e", 0.5313, 0.25, 0.2802], ["Ti", "2e", 0.6473, 0.25, 0.985], ["Ti", "2e", 0.7496, 0.25, 0.6763], ["O", "2e", 0.3034, 0.25, 0.3171], ["O", "2e", 0.415, 0.25, 0.0436], ["O", "2e", 0.5153, 0.25, 0.7535], ["O", "2e", 0.6497, 0.25, 0.4626], ["O", "2e", 0.7189, 0.25, 0.1876], ["O", "2e", 0.8255, 0.25, 0.9087], ["O", "2e", 0.9445, 0.25, 0.6532]], "relaxed_in": "r²SCAN", "starting_structure": "a measured one from the Crystallography Open Database"}, "notes_on_the_results": {"notes": ["The calculation failed on Na₂Ti₃O₇ in P2_1/m. In one of its supercells the walk, or the fit of its trial wavefunction, was unstable."]}, "run_times": {"this_calculation": ["Quantum ESPRESSO, LDA ground states without and with the KZK finite-size correction (24 atoms, 96 k-points, 500 Ry cutoff): 55 min on 32 vCPUs (AMD EPYC)."]}}